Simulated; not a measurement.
{"formula": "Li3NbO4", "space_group": "I-43m", "property": "Seebeck coefficient against doping and temperature", "of": {"carriers": "holes"}, "method": {"name": "Boltzmann equation at a constant relaxation time, on HSE06's bands with spin–orbit coupling, as our own script fitted them to its levels and r²SCAN's", "program": "The DFT code and BoltzTraP2 26.3.1", "known_error": "In our only tests with gaps over 1 eV in r²SCAN, on three oxides and TiCoSb, whose gaps reach 2.2 eV, it fell short of all 14 measured coefficients, typically by a third."}, "notes": ["BoltzTraP2 interpolated the bands from 21 k-points that symmetry leaves distinct, and misses further points near the edges by about 4 meV.", "Each mass is that of one parabolic band with as many holes and the same conductivity or Seebeck coefficient.", "While one sign of carrier conducts, the coefficient depends on how the relaxation time changes with energy, and not on its length. The second set of values has scattering in proportion to the density of states, which in doped crystals missed measurements by more, nearly always falling short, and sometimes had the wrong sign.", "Doping only moves the Fermi level in the static crystal's bands, which is crude at 10²¹ per cm³. Phonon drag and polarons are left out, and whether the crystal can be so doped or so heated isn't calculated.", "The remaining notes are on the crystal's structure and ground state.", "In a wide-gap oxide of Ti, V, Nb, Ta, Mo or W, the gap in r²SCAN is typically 0 to 15% below the measured edge of absorption, by our tests."], "caution": "Some of these results are doubtful; see the notes after them.", "values": {"net_doping_per_cm3": [1e+18, 1e+19, 1e+20, 1e+21], "seebeck_coefficient_microvolt_per_K": {"300 K": [751, 553, 356, 174], "600 K": [855, 657, 459, 265], "900 K": [904, 706, 508, 311]}, "seebeck_coefficient_with_scattering_by_density_of_states_microvolt_per_K": {"300 K": [670, 472, 276, 96], "600 K": [792, 594, 396, 206], "900 K": [864, 666, 468, 275]}, "conductivity_over_relaxation_time_1e18_per_ohm_m_s": {"300 K": [0.0047, 0.047, 0.46, 3.8], "600 K": [0.0025, 0.025, 0.25, 2.3], "900 K": [0.0019, 0.019, 0.19, 1.9]}, "fermi_level_below_the_valence_band_top_eV": {"300 K": [-0.17, -0.11, -0.05, 0.02], "600 K": [-0.41, -0.29, -0.17, -0.04], "900 K": [-0.66, -0.48, -0.3, -0.12]}, "conductivity_mass_in_electron_masses": {"300 K": [6.0, 6.0, 6.2, 7.4], "600 K": [11, 11, 11, 12], "900 K": [15, 15, 15, 15]}, "seebeck_mass_in_electron_masses": {"300 K": [7.4, 7.4, 7.4, 7.6], "600 K": [8.2, 8.2, 8.2, 8.3], "900 K": [8.0, 8.0, 8.0, 8.0]}, "highest_power_factor_over_relaxation_time_1e10_W_per_m_K2_s": {"300 K": 12, "600 K": 16, "900 K": 18}, "doping_at_that_power_factor_per_cm3": {"300 K": 1e+21, "600 K": 1e+21, "900 K": 1e+21}, "seebeck_coefficient_at_that_power_factor_microvolt_per_K": {"300 K": 174, "600 K": 265, "900 K": 311}, "gap_of_these_bands_eV": 5.51}, "structure": {"cell": {"a": 8.397}, "sites": [["Li", "24g", 0.121, 0.121, 0.3938], ["Nb", "8c", 0.3594, 0.3594, 0.3594], ["O", "8c", 0.1134, 0.1134, 0.1134], ["O", "24g", 0.1229, 0.1229, 0.6373]], "relaxed_in": "r²SCAN", "starting_structure": "a measured one from the Crystallography Open Database"}, "ground_state": {"method": "r²SCAN", "program": "dft", "energy_above_hull_meV_per_atom": 0, "magnetic_order": "none"}, "notes_on_the_results": {"notes": ["The holes are so heavy that they may hop rather than move in bands, which the calculation assumes.", "The bands are r²SCAN's, corrected by a fit to HSE06's own levels at 24 k-points. Near the edges the fit misses a point that is left out of it by about 5 meV, on average.", "The bands have a gap of 5.51 eV, against a gap of 4.47 eV in r²SCAN with spin–orbit coupling.", "Within 0.3 eV of their top, the valence bands have maxima at Γ (one valley, shared by 3 bands), at Γ (one valley, shared by 2 bands, 0.11 eV lower), at H (one valley, with one spin, 0.11 eV lower), at P (2 valleys, 0.12 eV lower) and further off at other points. Near the valence band's top the fit misses one of HSE06's own levels by 49 meV, so a valley there may be only the fit's, and the holes' masses and coefficients may be well off. Valleys with a barrier of under 15 meV between them count as one. Where the coupling parts the spins, a valley that is named for a point may lie beside it.", "The highest power factor is sought among the dopings of 10¹⁷ to 10²¹ per cm³ that give the coefficient the carriers' own sign, and leave the Fermi level within 0.5 eV of the gap. At 300, 600 and 900 K it is still rising at one of those limits."]}, "run_times": {"this_property": ["r²SCAN+SOC single point with band energies, 3 runs (32 atoms, 32 k-points): from 63 s (bands at 10 k-points) to 2.1 min (bands at 4 k-points) on 16 vCPUs, summing to 4.6 min.", "Gaussian-process model of a hybrid's correction to the bands, 3 runs: 1 to 2 s each on 4 vCPUs, summing to 4 s.", "HSE06+SOC single point with band energies, 4 runs (32 atoms, 3×3×3 k-mesh, light settings): from 2.0 min (bands at 2 k-points) to 7.6 min (bands at 6 k-points) on 32 vCPUs, summing to 18 min.", "BoltzTraP2, band interpolation and Boltzmann transport (32 atoms, 66 bands, 21 irreducible k-points): 9 s on 4 vCPUs (AMD EPYC).", "BoltzTraP2, band interpolation and search for valleys (32 atoms, 66 bands, 21 irreducible k-points): 2 s on 4 vCPUs (AMD EPYC).", "Together these used 11 vCPU-hours."]}}